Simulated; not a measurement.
{"formula": "AgZnCr4S8", "space_group": "F-43m", "property": "magnetic moments under pressure", "method": {"name": "r²SCAN, from cells of slightly less and more volume with the shape and atoms relaxed, at 0 K", "program": "dft", "known_error": "In our tests of r²SCAN on three strongly magnetic metals, the net moment's fall with pressure was within 12% of the measured one in two of them, but three times too small in YFe₂, and in 29 crystals whose d ln m/d ln V was 1 or more, another meta-GGA found no magnetic order in half, and typically differed by a factor of two in the rest."}, "notes": ["The remaining notes are on the crystal's structure and ground state.", "Without a U, r²SCAN can turn an insulating sulfide or selenide with moments into a metal, as r²SCAN did GaV₄S₈ in our tests, though most such metals had no gap in HSE06 either.", "r²SCAN can give a metal moments that are too large, or that the real one lacks, and can choose the wrong order."], "values": {"log_moment_slope_with_log_volume": 0.54, "hydrostatic_bulk_modulus_GPa": 91.1}, "structure": {"cell": {"a": 10.074}, "sites": [["Ag", "4a", 0, 0, 0], ["Zn", "4c", 0.25, 0.25, 0.25], ["Cr", "16e", 0.6258, 0.6258, 0.6258], ["S", "16e", 0.3846, 0.3846, 0.3846], ["S", "16e", 0.8611, 0.8611, 0.8611]], "relaxed_in": "r²SCAN", "starting_structure": "a calculated one, made by putting other elements into a structure from the Materials Project or the Crystallography Open Database and relaxing it with the learned potential PET-OMat"}, "ground_state": {"method": "r²SCAN", "program": "dft", "energy_above_hull_meV_per_atom": 12, "magnetic_order": "ferromagnetic"}, "notes_on_the_results": {"notes": ["With 2% less and more volume (steps of 0.02 in ln V), and the shape and atoms relaxed, in the same magnetic order, the pressure changes by +1.91 and −1.74 GPa, which is a bulk modulus of 91.1 GPa.", "The integral of the spin density's size, which is 0.99 μB per atom, changes by −1.07% when squeezed and by +1.09% when stretched, so d ln m/d ln V is 0.54. The net moment changes by −0.001 and 0.000 μB per formula unit.", "The remaining notes are on the crystal's structure and ground state.", "The ground state's Fermi level lies about 0.2 eV below a gap of about 1.0 eV, with 1 hole between them for every 14 atoms."]}, "run_times": {"this_property": ["r²SCAN relaxation in a fixed cell, 3 runs (14 atoms, 7×7×7 k-mesh, spin-polarised): from 18 s (2 steps) to 27 s (3 steps) on 16 vCPUs (AMD EPYC), summing to 64 s."]}}